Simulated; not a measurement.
{"formula": "Ta2Nb3Fe", "space_group": "Cmmm", "property": "Bader charges", "method": {"name": "r²SCAN, with Bader's analysis of the density", "program": "our DFT code", "known_error": "In our tests on over 100 crystals, our DFT code's and VASP's mean charges of an element differed by 0.01 e in the median, and by about 0.3 e at most, in perchlorates, where our DFT code's match a calculation with all the electrons."}, "notes": ["Sites are numbered by element in the order of the structure's list, and are given only where an element's atoms differ by 0.05 e or more.", "A Bader charge is not an oxidation state: in a salt it's usually smaller, and in an alloy it also counts how the atoms share the space.", "Our own script averages the atoms' charges, and gives any maximum of the density on a bond between two like atoms of a non-metal or metalloid to those atoms.", "Electrons between the atoms, as in an electride, count as an atom's unless the density has a maximum there.", "The values leave out spin–orbit coupling.", "The remaining notes are on the crystal's structure and ground state.", "r²SCAN puts the magnetic metals Cr, Fe and Co too low in energy beside many of their compounds, so one that has been made can seem unstable, most of all where that element is among its competing phases.", "r²SCAN can give a metal moments that are too large, or that the real one lacks, and can choose the wrong order."], "values": {"mean_charges_e": {"Ta": 0.14, "Nb": 0.16, "Fe": -0.77}, "charges_of_unlike_sites_e": {"Nb1": 0.34, "Nb2": 0.07}, "mean_basin_volumes_Å3": {"Ta": 17.8, "Nb": 16.6, "Fe": 15.7}}, "structure": {"cell": {"a": 4.666, "b": 13.311, "c": 3.256}, "sites": [["Ta", "4i", 0, 0.3397, 0], ["Nb", "2a", 0, 0, 0], ["Nb", "4j", 0, 0.1641, 0.5], ["Fe", "2c", 0.5, 0, 0.5]], "relaxed_in": "r²SCAN", "starting_structure": "a calculated one from the Alexandria database"}, "ground_state": {"method": "r²SCAN", "program": "our DFT code", "energy_above_hull_meV_per_atom": 74, "magnetic_order": "antiferromagnetic"}, "run_times": {"this_property": ["Our DFT code, r²SCAN single point with Bader charges (12 atoms, 468 k-points, spin-polarised): 51 s on 16 vCPUs (AMD EPYC)."]}}